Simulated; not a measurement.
{"series": "A molecule breaks one of a surface atom's bonds (the proton's relay: a group of the surface; the surface: amorphous SiO₂ with 1.4 free OH per nm²; the site: 1; the bond: to *O (a back bond); the atom's end groups: (OH); the atom's bonds to the solid: 3)", "what_changes": "the etchant", "about": "These values are gathered from the members' own records, and the series may have further members that aren't given here. A pair of members is compared in the methods that have both. The methods disagree on it if two put it in opposite orders, each by more than any stated margin, and it's otherwise too close to tell if one is within that margin. Signs are counted likewise. A percentage is null where the mean size is within the margin. Agreement between methods doesn't show that they're right.", "quantities": [{"quantity": "the adsorption energy, in eV"}, {"quantity": "the reaction energy, in eV", "methods_and_checks": [{"for": ["HF"], "about": "Plane-wave PAW DFT on slabs in VASP 6.6.1, with no zero-point terms. A learned potential proposed the structures, r²SCAN+rVV10 converged them, and any other method is a single point on those. Where 17 saddles from the same search were set against experiments, mostly for small molecules on silicon and metals, r²SCAN+rVV10's energy from the gas was off by 0.38 eV on average (70% of their mean size), and too low in 16. Against seven measured activation energies of eliminations from silanes, halodisilanes and germanes in the gas, r²SCAN+rVV10 with zero-point terms was off by 0.18 eV on average (8%), and missed our mark on the changes between like reactions (0.28 eV off, or about 100% of their mean size). On those molecules ωB97M-V (7%) and CCSD(T) (5%) met our marks. The highest step of one atom's removal didn't predict the measured activation energies of eight whole etches of Si and SiO₂, and missed our mark. Three of those, all by halogens or their atoms, had a stage for which no path to a stable product was found, and the other five were off by 0.8 eV on average (about 80%). These checks, and any counts of repeated searches, are from calculations in our DFT code, another code. The quickest 26 of 28 steps that were searched afresh in both codes had the same sort of outcome, though in one a search found only a part of the path. Their r²SCAN+rVV10 barriers and other energies differed by a mean 0.018 eV (under 2%), and by at most 0.05 eV but for two reaction energies (0.13 and 0.28 eV), whose searches probably found different products. The other 2 weren't compared. RPBE has no dispersion term, so can put a state that dispersion binds, as it does a large adsorbed molecule, far too high. The methods' agreement is therefore also counted without it. A value “on a cluster” is a hybrid's on the slab, corrected to the named method on a cluster that is cut from it, and so isn't independent of that hybrid's."}, {"for": ["H₂O"], "about": "Plane-wave PAW DFT on slabs in VASP 6.6.1, with no zero-point terms. A learned potential proposed the structures, r²SCAN+rVV10 converged them, and any other method is a single point on those. Where 17 saddles from the same search were set against experiments, mostly for small molecules on silicon and metals, r²SCAN+rVV10's energy from the gas was off by 0.38 eV on average (70% of their mean size), and too low in 16. Against seven measured activation energies of eliminations from silanes, halodisilanes and germanes in the gas, r²SCAN+rVV10 with zero-point terms was off by 0.18 eV on average (8%), and missed our mark on the changes between like reactions (0.28 eV off, or about 100% of their mean size). On those molecules ωB97M-V (7%) and CCSD(T) (5%) met our marks. The highest step of one atom's removal didn't predict the measured activation energies of eight whole etches of Si and SiO₂, and missed our mark. Three of those, all by halogens or their atoms, had a stage for which no path to a stable product was found, and the other five were off by 0.8 eV on average (about 80%). These checks, and any counts of repeated searches, are from calculations in our DFT code, another code. The quickest 26 of 28 steps that were searched afresh in both codes had the same sort of outcome, though in one a search found only a part of the path. Their r²SCAN+rVV10 barriers and other energies differed by a mean 0.018 eV (under 2%), and by at most 0.05 eV but for two reaction energies (0.13 and 0.28 eV), whose searches probably found different products. The other 2 weren't compared. RPBE has no dispersion term, so can put a state that dispersion binds, as it does a large adsorbed molecule, far too high. The methods' agreement is therefore also counted without it."}], "agreement": {"margin": 0.03, "all methods but RPBE": {"on_each_pair's_order": {"agree": 1, "disagree": 0}}, "all methods": {"on_each_pair's_order": {"agree": 1, "disagree": 0}}, "HSE06-D3(BJ) against r²SCAN+rVV10": {"on_each_pair's_order": {"agree": 1, "disagree": 0}, "mean_difference": 0.08, "mean_absolute_difference_as_percent_of_the_mean_size": 4.0}, "rev-vdW-DF2 against r²SCAN+rVV10": {"on_each_pair's_order": {"agree": 1, "disagree": 0}, "mean_difference": 0.345, "mean_absolute_difference_as_percent_of_the_mean_size": 17.4}, "RPBE against r²SCAN+rVV10": {"on_each_pair's_order": {"agree": 1, "disagree": 0}, "mean_difference": 0.79, "mean_absolute_difference_as_percent_of_the_mean_size": 39.9}}}]}